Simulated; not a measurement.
{"formula": "Tb3WO6(BO3)", "space_group": "P6_3", "property": "band gap", "method": {"name": "HSE06, without phonons or spin–orbit coupling, but for the values that name the coupling", "program": "our DFT code"}, "notes": ["HSE06's band edges were sought on its k-mesh, at points where the ground state's bands lie at or near their edges, and where its own levels pointed to a narrower gap. So a place that symmetry doesn't fix is usually taken from those bands, and is only rough.", "Real 4f levels can lie within the gap, and absorb light below it.", "Coordinates of k are in the reciprocal axes of the conventional cell.", "The remaining notes are on the crystal's structure and ground state.", "Tb is calculated as trivalent, with its 4f electrons held in the core, so their moment and levels are left out. Its PAW file is pslibrary's, regenerated with an added f projector that was set by agreement with VASP.", "The ground state's values with spin–orbit coupling are our DFT code's without it, plus the changes that VASP finds in r²SCAN, since our DFT code can't add it with our PAW files that hold 4f electrons in the core."], "values": {"band_gap_eV": 4.88, "gap_type": "indirect", "valence_top_at": "M", "conduction_bottom_at": "Γ", "least_direct_gap_eV": 4.95, "least_direct_gap_at": "near k = (0, 0, 0.04)", "band_gap_with_spin_orbit_eV": 4.83, "least_direct_gap_with_spin_orbit_eV": 4.88}, "structure": {"cell": {"a": 8.478, "c": 5.363}, "sites": [["Tb", "6c", 0.0833, 0.358, 0], ["W", "2b", "1/3", "2/3", 0.458], ["B", "2a", 0, 0, 0.3368], ["O", "6c", 0.0523, 0.181, 0.3462], ["O", "6c", 0.1337, 0.619, 0.2245], ["O", "6c", 0.1977, 0.7315, 0.6653]], "relaxed_in": "r²SCAN", "starting_structure": "a calculated one from the Materials Project"}, "ground_state": {"method": "r²SCAN", "program": "our DFT code", "energy_above_hull_meV_per_atom": 3, "band_gap_eV": 3.81, "band_gap_with_spin_orbit_eV": 3.75, "magnetic_order_without_4f_moments": "none"}, "notes_on_the_results": {"notes": ["The gap with spin–orbit coupling is HSE06's, less the 0.05 eV that the coupling takes from the gap in VASP's r²SCAN on this structure. That is only an estimate. The least direct gap with it is estimated in the same way. The coupling can't be added in our DFT code, since our PAW files with 4f electrons in the core are only scalar-relativistic.", "The remaining notes are on the crystal's structure and ground state.", "Tb's filled 4f level can really lie above the anions' bands, and narrow the gap greatly. Tb₂O₃'s measured optical gap is 3.8 eV (quoted by Gillen et al., arXiv:1208.0503), while in our test HSE06 gave 5.1 with Tb's 4f shell frozen."], "on_the_method": {"known_error": "In our tests on 35 oxides of early transition metals to which it gave over 4 eV, HSE06's gap was always wider than the measured one, mostly an edge of absorption, by 1.0 eV on average."}}, "run_times": {"this_property": ["Our DFT code, HSE06 single point with band energies (28 atoms, 36 k-points, bands at 3 k-points): 3.0 min on 16 vCPUs (AMD EPYC)."]}}